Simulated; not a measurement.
{"formula": "YAg5Te4", "space_group": "Immm", "property": "orbital make-up of the electronic states", "method": {"name": "r²SCAN+rVV10, with Löwdin's projections of the states", "program": "our DFT code", "known_error": "In our tests on 61 crystals, our DFT code and VASP agreed within 0.05 eV on a centre and 1 point on a share nine times in ten, but another choice of orbitals often changes a share by 10 to 60% of itself, and typically moves a centre by 0.1 eV, or by 0.3 for an early metal's d and 0.7 for a metal's p."}, "notes": ["Our DFT code projects the states on free atoms' orbitals, made orthogonal by Löwdin's method, and our own script averages over energy, so counts and shares are approximate.", "A shell's centre is the mean energy of the middle 80% of its filled states, over all its element's atoms, and its marks are the means around their 10% and 90% points. Its count includes its share of the bonds, so a formally empty shell has one too.", "Energies are from the valence-band top, and states are counted down to −12 eV, or −17 for Y 4d, Te 5s and Te 5p. A shell may have gaps between its marks, so its centre is a mean and needn't be a level. Weight in a distant band can pull a mark far out, and the centre too.", "The shares of the highest filled and the lowest empty state are means over any states that are degenerate with them. Those within 0.3 eV can differ, since a flatter band nearby can outweigh that state.", "The d shell of Y is wide enough to take in part of the neighbours' states, so its weight in the filled states can be too high.", "These states are calculated without spin–orbit coupling, which would split Te 5p.", "The remaining notes are on the crystal's structure and ground state.", "r²SCAN+rVV10 puts Cu's and Ag's filled d levels too high, so such a compound's gap is typically 0.6 to 1.1 eV too narrow, and can close."], "caution": "Some of these results are doubtful; see the notes after them.", "values": {"filled_shells": {"Ag 4d": {"electrons_per_atom": 9.9, "centre_eV": -4.62, "lower_mark_eV": -5.6, "upper_mark_eV": -3.2}, "Y 4d": {"electrons_per_atom": 1.8, "centre_eV": null, "lower_mark_eV": null, "upper_mark_eV": -1.4}, "Te 5s": {"electrons_per_atom": 1.8, "centre_eV": -11.85, "lower_mark_eV": -12.2, "upper_mark_eV": -8.5}, "Te 5p": {"electrons_per_atom": 4.8, "centre_eV": -3.28, "lower_mark_eV": -5.8, "upper_mark_eV": -1.1}}, "shares_within_0.3_eV_of_the_valence_band_top_percent": {"Te 5p": 72, "Ag 4d": 21, "Y 4d": 3, "the rest": 3}, "shares_within_0.3_eV_of_the_conduction_band_bottom_percent": {"Te 5s": 26, "Te 5p": 14, "Ag 4d": 3, "Y 4d": 3, "the rest": 54}, "shares_of_the_highest_filled_state_percent": {"Te 5p": 76, "Ag 4d": 22, "the rest": 1}, "shares_of_the_lowest_empty_state_percent": {"Te 5s": 32, "Te 5p": 3, "Ag 4d": 2, "Y 4d": 2, "the rest": 61}}, "structure": {"cell": {"a": 4.428, "b": 8.355, "c": 14.779}, "sites": [["Ag", "2a", 0, 0, 0], ["Ag", "8l", 0, 0.2164, 0.3124], ["Y", "2d", 0.5, 0, 0.5], ["Te", "4h", 0, 0.2666, 0.5], ["Te", "4j", 0.5, 0, 0.2886]], "relaxed_in": "r²SCAN+rVV10", "starting_structure": "a calculated one from the Alexandria database"}, "ground_state": {"method": "r²SCAN+rVV10", "program": "our DFT code", "energy_above_hull_meV_per_atom": 90, "magnetic_order": "none"}, "notes_on_the_results": {"notes": ["Part of Y 4d lies far down, among the s bands, which pull its lower mark down to −9.6 eV, and can pull its centre too, which comes out at −3.49 eV, so neither is given as a value.", "The rest of the states lies in shells that aren't named, such as most elements' outer s, or in no orbital, as between the atoms. At the conduction-band bottom it is so large that the named shells are a poor description. Most metals' empty p shells aren't projected on, so their neighbours' counts and shares take in part of that weight."]}, "run_times": {"this_property": ["Our DFT code, r²SCAN+rVV10 single point with density of states (10 atoms, 7×7×7 k-mesh, 13×13×13 k-mesh for the density of states): 50 s on 16 vCPUs (Intel Xeon)."]}}